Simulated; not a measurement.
{"formula": "TlCr5Se8", "space_group": "C2/m", "property": "relaxed structure and formation energy", "method": {"name": "r²SCAN", "program": "our DFT code", "known_error": "On compounds other than oxides and halides in our tests, it missed measured formation enthalpies by 0.06 eV per atom and volumes by 1.6% on average. Its competing phases and elements may have used one too. Put on one zero, their energies agreed within 0.13 meV per atom in nine of ten, but about one magnetic run in fifty ended in another state."}, "notes": ["A learned potential took the relaxation's first steps, and DFT finished it. No distortion of lower symmetry was looked for, except any that an order of spins or orbitals brings, so the crystal may be unstable against one.", "The values with spin–orbit coupling rest on a further run, with no atom moved and the spins started along c. All the others leave it out. In our tests on six compounds, our DFT code and VASP differed by 0.01 eV per atom on average in the coupling's effect on the formation energy.", "The hull is built from a list of measured and predicted phases of these elements, in the same method. Most of those were relaxed by a learned potential and then loosely by DFT, which in a few left the potential's cell as it was.", "In our tests the cohesive energies of 22 transition metals missed by 0.4 eV per atom on average, and a compound carries its elements' errors in proportion.", "Without spin–orbit coupling, which lowers free atoms of Tl, Pb, Bi and Po, the cohesive energy is too high.", "A label such as Cr1 counts that element's sites, in the structure's order.", "The formation energy is relative to hcp Tl, antiferromagnetic bcc Cr and trigonal Se.", "Our list of phases has no other structure of this formula, so none was compared.", "r²SCAN can choose the wrong magnetic order, or give one to a crystal that really has none."], "caution": "Some of these results are doubtful; see the notes after them.", "structure": {"cell": {"a": 18.949, "b": 3.665, "c": 9.089, "beta": 105.32}, "sites": [["Tl", "2a", 0, 0, 0], ["Cr", "2d", 0, 0.5, 0.5], ["Cr", "4i", 0.1578, 0, 0.4743], ["Cr", "4i", 0.2044, 0, 0.8343], ["Se", "4i", 0.0761, 0, 0.6515], ["Se", "4i", 0.2619, 0, 0.3441], ["Se", "4i", 0.3299, 0, 0.0109], ["Se", "4i", 0.4164, 0, 0.6775]], "relaxed_in": "r²SCAN", "before_relaxation": {"source": "a measured one from the Crystallography Open Database", "space_group": "C2/m", "cell": {"a": 18.699, "b": 3.594, "c": 8.942, "beta": 104.7}, "sites": [["Tl", "2a", 0, 0, 0], ["Cr", "2d", 0, 0.5, 0.5], ["Cr", "4i", 0.1571, 0, 0.4819], ["Cr", "4i", 0.2046, 0, 0.8336], ["Se", "4i", 0.0738, 0, 0.6613], ["Se", "4i", 0.2604, 0, 0.3425], ["Se", "4i", 0.3319, 0, 0.007], ["Se", "4i", 0.415, 0, 0.6789]]}}, "values": {"formation_energy_eV_per_atom": -0.825, "energy_above_hull_meV_per_atom": 0, "cohesive_energy_eV_per_atom": 3.66, "band_gap_eV": 0.42, "gap_is_direct": false, "least_direct_gap_eV": 0.65, "density_g_per_cm3": 5.98, "volume_Å3_per_atom": 21.74, "magnetic_order": "ferromagnetic", "kind_of_order_is_decided_in_this_method": true, "net_moment_μB_per_formula_unit": 15.0, "formation_energy_with_spin_orbit_eV_per_atom": -0.812, "band_gap_with_spin_orbit_eV": 0.36, "dimensions_of_bonding": 3, "is_polar": false, "nearest_neighbours_Å": {"Cr–Se": 2.49, "Tl–Se": 3.47}, "neighbours": {"Tl": "10 Se (4 at 3.47, 4 at 3.73 and 2 at 3.81 Å) and 2 Tl at 3.67 Å", "Cr1": "6 Se (4 at 2.51 and 2 at 2.54 Å) [CrSe₆ octahedron, angles 86 to 94°]", "Cr2 and Cr3": "6 Se at 2.49 to 2.66 Å [CrSe₆ octahedron, angles 84 to 98°]", "Se1": "4 Cr (3 at 2.51 and 1 at 2.56 Å) and 1 Tl at 3.81 Å", "Se2": "5 Cr (1 at 2.55, 2 at 2.63 and 2 at 2.66 Å)", "Se3 and Se4": "3 Cr at 2.49 to 2.54 Å and 2 Tl at 3.47 to 3.73 Å"}, "shortest_distances_of_other_pairs_Å": {"Cr–Cr": 3.16}, "lowest_mixture_of_other_formulas": [{"formula": "TlCr3Se5", "space_group": "C2/m", "share_of_atoms": 0.643, "formation_energy_eV_per_atom": -0.808, "structure_is_from": "the Materials Project"}, {"formula": "Cr2Se3", "space_group": "R-3", "share_of_atoms": 0.357, "formation_energy_eV_per_atom": -0.834, "structure_is_from": "the Materials Project"}], "energy_above_that_mixture_meV_per_atom": -8}, "measured": ["Measured at an unlisted temperature: a = 18.699 Å, b = 3.594 Å, c = 8.942 Å and β = 104.70° (Klepp and Boller, Journal of Solid State Chemistry 48, 388, 1983; COD 1536714). The relaxed volume is 4.7% larger. In the measured cell, the relaxed fractional coordinates put every atom within 0.11 Å of its measured place.", "The measured magnetic order is antiferromagnetic, by magnetic measurements, at low temperature (Bensch et al., Journal of Solid State Chemistry, 1999).", "The measured Néel temperature is about 55 K, by magnetic measurements (Bensch et al., Journal of Solid State Chemistry, 1999).", "A real order can be non-collinear, or repeat over a longer distance than any of the few arrangements that are calculated.", "Measured: volume 20.76 Å³/atom (diffraction)."], "notes_on_the_results": {"notes": ["Through its 10 Se, Tl shares faces with 2 Tl and 2 Cr, edges with 6 Cr, and corners with 14 Cr. Through its 6 Se, Cr1 shares edges with 4 Tl and 6 Cr, and corners with 4 Cr (Cr–Se–Cr 132°). Through its 6 Se, Cr2 shares a face with 1 Cr, edges with 1 Tl and 6 Cr, and corners with 3 Tl and 4 Cr (Cr–Se–Cr 129 to 132°). Through its 6 Se, Cr3 shares faces with 1 Tl and 1 Cr, edges with 4 Cr, and corners with 4 Tl and 6 Cr (Cr–Se–Cr 129 to 132°).", "The relaxed crystal is itself among the listed phases, one from the Materials Project, and the Materials Project or the COD lists a sample in its space group.", "The gap depends on the magnetic order: on the k-points of the final runs in r²SCAN, an order with opposed spins at +3.5 meV per Cr has a gap about 0.4 eV wider than the given order's.", "The band gap is indirect, from the zone-boundary point k = (1, 0, −0.5) to a point near k = (1, 0.47, −0.5). Both edges of the gap belong to the majority spin. The least direct gap within one spin lies at a point near k = (0, 0.16, 0). Here k is in the reciprocal axes of the conventional cell.", "Without a U, the gap in r²SCAN of a compound with moments on an open d shell can be several times too narrow."]}, "run_times": {"relaxation_and_ground_state": ["Our DFT code, r²SCAN single point, 31 runs: from 12 s (14 atoms, 80 k-points, light settings) to 2.5 min (28 atoms, 40 k-points, spin-polarised, light settings) on 4 vCPUs, summing to 32 min.", "Our DFT code, r²SCAN single point, 2 runs (spin-polarised): 33 s (14 atoms, 160 k-points) and 2.0 min (56 atoms, 48 k-points, light settings) on 16 vCPUs.", "Our DFT code, r²SCAN relaxation, 3 runs (14 atoms, spin-polarised): from 16 s (144 k-points, 2 steps) to 24 s (80 k-points, 7 steps) on 16 vCPUs (AMD EPYC), summing to 56 s.", "Our DFT code, r²SCAN relaxation, 2 runs (28 atoms, spin-polarised): 4 s (75 k-points, 2 steps) and 5 s (45 k-points, 6 steps) on one H100 GPU.", "Our DFT code, r²SCAN single point with band energies, 4 runs (14 atoms, spin-polarised): from 13 s (60 k-points, bands at 16 k-points) to 45 s (150 k-points, bands at 69 k-points) on 16 vCPUs, summing to 1.9 min.", "Our DFT code, r²SCAN+SOC single point with band energies (14 atoms, 60 k-points, bands at 16 k-points): 1.8 min on 16 vCPUs (AMD EPYC).", "Together these used 4.1 vCPU-hours and 8 s of an H100."]}}